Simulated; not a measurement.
{"formula": "AgAu3Zn5", "space_group": "P6_3/mcm", "property": "relaxed structure and formation energy", "method": {"name": "r²SCAN", "program": "dft", "known_error": "On alloys and other crystals with few anions or none in our tests, it missed measured formation enthalpies by 0.05 eV per atom and volumes by 1.5% on average. Its competing phases and elements may have used any of our builds. Put on one zero, their energies agreed within 0.13 meV per atom in nine of ten, but about one magnetic run in fifty ended in another state."}, "notes": ["A learned potential took the relaxation's first steps, and DFT finished it. No distortion of lower symmetry was looked for, except any that an order of spins or orbitals brings, so the crystal may be unstable against one.", "The values with spin–orbit coupling rest on a further run, with no atom moved. All the others leave it out.", "The hull is built from a list of measured and predicted phases of these elements, in the same method. Most of those were relaxed by a learned potential and then loosely by DFT, which in a few left the potential's cell as it was.", "In our tests the cohesive energies of 22 transition metals missed by 0.4 eV per atom on average, and a compound carries its elements' errors in proportion.", "The states at the Fermi level are averaged over about 0.1 eV.", "A label such as Zn1 counts that element's sites, in the structure's order.", "The formation energy is relative to fcc Ag, fcc Au and hcp Zn.", "Our list of phases has no other structure of this formula, so none was compared."], "values": {"formation_energy_eV_per_atom": -0.178, "energy_above_hull_meV_per_atom": 10, "cohesive_energy_eV_per_atom": 2.45, "band_gap_eV": 0.0, "states_at_fermi_level_per_eV_per_atom": 0.18, "unenhanced_sommerfeld_coefficient_mJ_per_K2_per_mol_of_atoms": 0.43, "density_g_per_cm3": 12.09, "volume_Å3_per_atom": 15.66, "magnetic_order": "none", "formation_energy_with_spin_orbit_eV_per_atom": -0.185, "band_gap_with_spin_orbit_eV": 0.0, "states_at_fermi_level_with_spin_orbit_per_eV_per_atom": 0.18, "dimensions_of_bonding": 3, "is_polar": false, "nearest_neighbours_Å": {"Au–Zn": 2.55, "Ag–Ag": 2.71, "Zn–Zn": 2.71}, "neighbours": {"Ag": "2 Ag at 2.71 Å, 6 Zn at 2.73 Å and 6 Au at 3.13 Å", "Au": "9 Zn at 2.55 to 2.82 Å and 2 Ag at 3.13 Å", "Zn1": "8 Zn (2 at 2.71 and 6 at 3.01 Å) and 6 Au at 2.82 Å", "Zn2": "5 Au (1 at 2.55, 2 at 2.62 and 2 at 2.75 Å), 2 Ag at 2.73 Å and 4 Zn at 3.01 Å"}, "shortest_distances_of_other_pairs_Å": {"Au–Au": 3.44}, "lowest_mixture_of_other_formulas": [{"formula": "Au2Zn3", "space_group": "Cmcm", "share_of_atoms": 0.37, "formation_energy_eV_per_atom": -0.211, "structure_is_from": "Alexandria"}, {"formula": "AgAuZn", "space_group": "P6_3/mmc", "share_of_atoms": 0.333, "formation_energy_eV_per_atom": -0.169, "structure_is_by_analogy": true}, {"formula": "AuZn3", "space_group": "Pm-3n", "share_of_atoms": 0.296, "formation_energy_eV_per_atom": -0.18, "structure_is_from": "the Materials Project"}], "energy_above_that_mixture_meV_per_atom": 10}, "structure": {"cell": {"a": 7.746, "c": 5.424}, "sites": [["Ag", "2b", 0, 0, 0], ["Au", "6g", 0.3638, 0, 0.25], ["Zn", "4d", "1/3", "2/3", 0], ["Zn", "6g", 0.6937, 0, 0.25]], "relaxed_in": "r²SCAN", "before_relaxation": {"source": "a calculated one from the Alexandria database", "space_group": "P6_3/mcm", "cell": {"a": 7.881, "c": 5.454}, "sites": [["Ag", "2b", 0, 0, 0], ["Au", "6g", 0.3632, 0, 0.25], ["Zn", "4d", "1/3", "2/3", 0], ["Zn", "6g", 0.6933, 0, 0.25]]}}, "notes_on_the_results": {"notes": ["The relaxed crystal is itself among the listed phases, one from Alexandria.", "No lower state came from starting with parallel spins.", "Its electrons could fill whole bands, but these overlap the next by at least 1.86 eV."]}, "run_times": {"relaxation_and_ground_state": ["The learned potential PET-MAD, first guess at the structure, which DFT may not use (18 atoms): 11 s on 4 vCPUs (Intel Xeon).", "r²SCAN single point, 4 runs (18 atoms): from 17 s (175 k-points, light settings) to 30 s (175 k-points, spin-polarised, light settings) on 4 vCPUs (AMD EPYC), summing to 85 s.", "r²SCAN single point (18 atoms, 441 k-points): 13 s on 16 vCPUs (AMD EPYC).", "r²SCAN relaxation, 2 runs (18 atoms, 5 steps): 12 s (175 k-points) and 19 s (441 k-points) on 16 vCPUs (AMD EPYC).", "r²SCAN single point with band energies (18 atoms, 200 k-points, bands at 96 k-points): 17 s on 16 vCPUs (AMD EPYC).", "r²SCAN single point with density of states (18 atoms, 96 k-points, 768-point k-mesh for the density of states): 15 s on 16 vCPUs (AMD EPYC).", "r²SCAN+SOC single point with density of states (18 atoms, 96 k-points, 768-point k-mesh for the density of states): 45 s on 16 vCPUs (AMD EPYC).", "Together these used 39 vCPU-minutes."]}}